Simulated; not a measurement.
{"formula": "Y3IrSi3", "space_group": "C2/m", "property": "band gap", "method": {"name": "HSE06, without phonons or spin–orbit coupling", "program": "dft", "known_error": "In our tests HSE06 closed several narrow gaps, of up to 0.3 eV, and an optical one of 0.75 eV. A zero can also be false where the real crystal has a lower symmetry."}, "structure": {"cell": {"a": 10.598, "b": 4.226, "c": 13.539, "beta": 111.13}, "sites": [["Y", "4i", 0.0192, 0, 0.3745], ["Y", "4i", 0.1016, 0, 0.9208], ["Y", "4i", 0.2427, 0, 0.2276], ["Ir", "4i", 0.253, 0, 0.5841], ["Si", "4i", 0.3664, 0, 0.4561], ["Si", "4i", 0.3861, 0, 0.9248], ["Si", "4i", 0.4509, 0, 0.7611]], "relaxed_in": "r²SCAN", "starting_structure": "a calculated one from the Alexandria database"}, "values": {"band_gap_eV": 0.0, "band_gap_with_spin_orbit_eV": null}, "ground_state": {"method": "r²SCAN", "program": "dft", "energy_above_hull_meV_per_atom": 0, "band_gap_eV": 0.0, "band_gap_with_spin_orbit_eV": 0.0, "magnetic_order": "none"}, "notes_on_the_results": {"notes": ["HSE06 with spin–orbit coupling wasn't run, since so plain a metal would have no gap with it either."]}, "run_times": {"this_property": ["HSE06 single point with band energies (14 atoms, 64 k-points, bands at 7 k-points): 36 s on 16 vCPUs (AMD EPYC)."]}}